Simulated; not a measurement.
{"formula": "CsPbBr3", "space_group": "Pnma", "property": "Seebeck coefficient against doping and temperature", "of": {"carriers": "electrons"}, "method": {"name": "Boltzmann equation at a constant relaxation time, on r²SCAN's bands with spin–orbit coupling and without rVV10", "program": "The DFT code and BoltzTraP2 26.3.1", "known_error": "In our only tests with gaps over 1 eV in r²SCAN, on three oxides and TiCoSb, whose gaps reach 2.2 eV, it fell short of all 14 measured coefficients, typically by a third. Our checks add no k-points between the lines that a note describes, so a value can occasionally be off by several times what they show, above all where many bands cross near an edge, as in a supercell."}, "notes": ["Each mass is that of one parabolic band with as many electrons and the same conductivity or Seebeck coefficient.", "While one sign of carrier conducts, the coefficient depends on how the relaxation time changes with energy, and not on its length. The second set of values has scattering in proportion to the density of states, which in doped crystals missed measurements by more, nearly always falling short, and sometimes had the wrong sign.", "The highest power factor is sought among the dopings of 10¹⁷ to 10²¹ per cm³ that give the coefficient the carriers' own sign, and leave the Fermi level within 0.5 eV of the gap.", "Doping only moves the Fermi level in the static crystal's bands, which is crude at 10²¹ per cm³. Phonon drag and polarons are left out, and whether the crystal can be so doped or so heated isn't calculated.", "The remaining notes are on the crystal's structure and ground state.", "Without spin–orbit coupling, the gap in r²SCAN+rVV10 of a halide of Tl or Pb is typically about 10% too narrow.", "With spin–orbit coupling a gap in r²SCAN+rVV10 is usually too narrow, so it needn't be nearer the real one than the gap without."], "caution": "Some of these results are doubtful; see the notes after them.", "values": {"net_doping_per_cm3": [1e+18, 1e+19, 1e+20, 1e+21], "seebeck_coefficient_microvolt_per_K": {"300 K": [-559, -361, -169, -32], "600 K": [-629, -430, -234, -67], "900 K": [-670, -471, -274, -94]}, "seebeck_coefficient_with_scattering_by_density_of_states_microvolt_per_K": {"300 K": [-522, -326, -143, -7], "600 K": [-600, -402, -208, -36], "900 K": [-641, -443, -246, -65]}, "seebeck_coefficient_by_axis_microvolt_per_K": {"a": {"300 K": [-537, -340, -145, 10], "600 K": [-584, -386, -185, 12], "900 K": [-611, -412, -212, -8]}, "b": {"300 K": [-566, -368, -177, -34], "600 K": [-638, -440, -244, -72], "900 K": [-679, -480, -283, -99]}, "c": {"300 K": [-531, -333, -139, -4], "600 K": [-582, -384, -184, -11], "900 K": [-613, -415, -216, -28]}}, "conductivity_over_relaxation_time_1e18_per_ohm_m_s": {"300 K": [0.031, 0.31, 3.0, 20], "600 K": [0.027, 0.27, 2.6, 19], "900 K": [0.023, 0.23, 2.2, 18]}, "conductivity_over_relaxation_time_by_axis_1e18_per_ohm_m_s": {"a": {"300 K": [0.013, 0.13, 1.2, 2.3], "600 K": [0.0089, 0.088, 0.8, 2.4], "900 K": [0.006, 0.06, 0.55, 2.2]}, "b": {"300 K": [0.072, 0.72, 7.1, 56], "600 K": [0.066, 0.66, 6.5, 53], "900 K": [0.06, 0.6, 5.9, 49]}, "c": {"300 K": [0.008, 0.079, 0.69, 1.3], "600 K": [0.0051, 0.051, 0.45, 1.5], "900 K": [0.0035, 0.034, 0.32, 1.3]}}, "fermi_level_above_the_conduction_band_bottom_eV": {"300 K": [-0.11, -0.05, 0.03, 0.21], "600 K": [-0.27, -0.15, -0.02, 0.2], "900 K": [-0.44, -0.27, -0.08, 0.18]}, "conductivity_mass_in_electron_masses": {"300 K": [0.9, 0.91, 0.95, 1.4], "600 K": [1.1, 1.1, 1.1, 1.5], "900 K": [1.2, 1.2, 1.3, 1.6]}, "seebeck_mass_in_electron_masses": {"300 K": [1.7, 1.7, 1.6, 1.1], "600 K": [1.4, 1.4, 1.4, 1.1], "900 K": [1.3, 1.3, 1.3, 1.1]}, "highest_power_factor_over_relaxation_time_1e10_W_per_m_K2_s": {"300 K": 8.6, "600 K": 16, "900 K": 21}, "doping_at_that_power_factor_per_cm3": {"300 K": 1e+20, "600 K": 2e+20, "900 K": 3e+20}, "seebeck_coefficient_at_that_power_factor_microvolt_per_K": {"300 K": -166, "600 K": -174, "900 K": -176}, "gap_of_these_bands_eV": 2.76}, "structure": {"cell": {"a": 9.678, "b": 4.562, "c": 16.691}, "sites": [["Cs", "4c", 0.088, 0.25, 0.171], ["Pb", "4c", 0.3379, 0.25, 0.9375], ["Br", "4c", 0.1969, 0.25, 0.7873], ["Br", "4c", 0.3373, 0.25, 0.5011], ["Br", "4c", 0.4684, 0.25, 0.1151]], "relaxed_in": "r²SCAN+rVV10", "starting_structure": "a calculated one from the Materials Project"}, "ground_state": {"method": "r²SCAN+rVV10", "program": "dft", "energy_above_hull_meV_per_atom": 0, "magnetic_order": "none"}, "notes_on_the_results": {"notes": ["The bands have a gap of 2.76 eV, against a gap of 3.28 eV without spin–orbit coupling.", "The sums count the calculated bands' states within 1.2 eV of the band edges, with BoltzTraP2's limit on the Fermi function's argument (fd._FD_XMAX) set to 60. For the second set, our script finds the mean squared velocity at each energy in bins of 0.005 meV, on up to eight randomly shifted k-meshes.", "BoltzTraP2 interpolated the bands from 648 k-points that symmetry leaves distinct, and misses further points near the edges by about 1 meV. The crystal's lattice planes lie up to 16.7 Å apart, so each k-point near a band edge was put on a line of 16 across the zone, at right angles to those planes. As a check, the sums were repeated with lines of half as many, and with a Fourier series that is smoother from one line to the next, each time with other random shifts. That changes the given tables of Seebeck coefficients and conductivities by 2% or less, with a coefficient's size taken as at least 86 μV/K and at most 500.", "The values without an axis are for grains of all orientations side by side. It can conduct under 5% as well along a and along c as it does at best, so the coefficient there is of little use.", "The remaining notes are on the crystal's structure and ground state.", "Another structure of this formula, a measured one (COD 4510745) in space group Pnma too but with its atoms arranged differently, lies 14 meV per atom above the crystal."]}, "run_times": {"this_property": ["r²SCAN single point (20 atoms, 16 k-points): 17 s on 4 vCPUs (AMD EPYC).", "r²SCAN single point (20 atoms, 60 k-points): 11 s on 16 vCPUs (AMD EPYC).", "r²SCAN single point with band energies, 4 runs (20 atoms, 16 k-points): from 10 s (bands at 16 k-points) to 13 s (bands at 32 k-points) on 16 vCPUs (AMD EPYC), summing to 48 s.", "r²SCAN+SOC single point with band energies, 3 runs (20 atoms, 16 k-points): from 22 s (bands at 18 k-points) to 2.2 min (bands at 99 k-points) on 16 vCPUs, summing to 4.1 min.", "r²SCAN+SOC single point with band energies, 3 runs (20 atoms, 16 k-points, bands at 156 k-points): 2.0 to 6.0 min each on 16 vCPUs (Intel Xeon), summing to 13 min.", "BoltzTraP2, band interpolation and Boltzmann transport, 3 runs (20 atoms, 19 bands): from 12 s (343 irreducible k-points) to 26 s (648 irreducible k-points) on 4 vCPUs (AMD EPYC), summing to 59 s.", "Together these used 4.8 vCPU-hours."]}}